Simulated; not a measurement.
{"formula": "Cd2Si2As3P", "space_group": "C2", "property": "surface energy and band edges", "of": {"face": "(1 0 0)", "termination": "half a plane of As, with CdSi at 1.38 Å beneath it as cut"}, "method": {"name": "r²SCAN on a slab, with HSE06 for the band edges that are marked so", "program": "dft", "known_error": "In our tests on ten faces, ionisation energies were on average 0.4 eV off in HSE06 and 0.8 in r²SCAN, and up to 1.1 and 1.7 too low (MgO), and seven faces' affinities 0.3 and 0.4 eV off on average, and up to 0.9 and 1.2; the surface energy is untested."}, "notes": ["The band edges are the crystal's own, and leave out the face's states in the gap.", "The cut leaves half of one plane on each side, and a face that ends in a whole plane can have very different values.", "The cut breaks 5.8 Cd–As (2.64 Å) and 5.8 Si–As (2.36 Å) bonds per nm², for the two new faces together.", "The slab is bare and stoichiometric. A learned potential (PET-OMat) chose its cut and starting positions, from which r²SCAN relaxed it, with its middle held. A reconstruction may have been missed.", "The remaining notes are on the crystal's structure and ground state.", "The gap in r²SCAN is typically 20 to 30% too narrow, by our tests."], "caution": "Some of these results are doubtful; see the notes after them.", "structure": {"cell": {"a": 12.241, "b": 5.881, "c": 5.841, "beta": 117.92}, "sites": [["Cd", "4c", 0.1211, 0, 0.8625], ["Si", "4c", 0.1229, 0.5128, 0.378], ["As", "2a", 0, 0.3002, 0], ["As", "4c", 0.2496, 0.7607, 0.2888], ["P", "2b", 0, 0.7113, 0.5]], "relaxed_in": "r²SCAN", "starting_structure": "a calculated one from the Open Quantum Materials Database", "slab": {"atoms": 64, "thickness_A": 21.6, "surface_cell": {"a": 5.88, "b": 11.68, "gamma": 90.0}}}, "values": {"surface_energy_J_per_m2": 0.89, "ionisation_energy_eV": 5.43, "electron_affinity_eV": 4.05, "ionisation_energy_hse06_eV": 5.63, "electron_affinity_hse06_eV": 3.91, "gap_at_face_eV": 1.02, "empty_surface_states_below_conduction_bottom_eV": 0.36, "tensile_surface_stress_averaged_over_directions_N_per_m": 1.3, "outer_atoms_move_out_from_slab_middle_A": {"As": 0.15}}, "ground_state": {"method": "r²SCAN", "program": "dft", "energy_above_hull_meV_per_atom": 3, "magnetic_order": "none"}, "notes_on_the_results": {"notes": ["Relaxing forms new As–As bonds of 2.55 Å.", "It moves Si atoms by up to 1.1 Å, so the values are of a face that has rearranged, and may no longer end as it was cut."]}, "run_times": {"this_property": ["The learned potential PET-OMat, first guess at the structure, which DFT may not use (8 atoms): 14 s on 4 vCPUs (Intel Xeon).", "The learned potential PET-OMat, screening and relaxations of candidate slabs, 3 runs (at most 128 atoms): from 54 s (1 face) to 5.7 min (15 faces) on 16 vCPUs, summing to 7.8 min.", "r²SCAN relaxation in a fixed cell, 6 runs (cell with vacuum): from 61 s (48 atoms, 6 k-points, 6 steps) to 2.1 min (72 atoms, 8 k-points, 6 steps) on 16 vCPUs (AMD EPYC), summing to 9.7 min.", "r²SCAN single point, 19 runs: from 18 s (16 atoms, 105 k-points) to 4.7 min (64 atoms, 48 k-points, cell with vacuum) on 16 vCPUs (AMD EPYC), summing to 23 min.", "r²SCAN single point, 4 runs: from 12 s (8 atoms, 60 k-points) to 23 s (8 atoms, 170 k-points) on 4 vCPUs (AMD EPYC), summing to 65 s.", "r²SCAN single point with band energies, 3 runs (cell with vacuum): from 1.9 min (64 atoms, 6 k-points, bands at 17 k-points) to 3.1 min (72 atoms, 10 k-points, bands at 18 k-points) on 16 vCPUs (AMD EPYC), summing to 7.5 min.", "r²SCAN single point with band energies, 2 runs (8 atoms, bands at 1 k-point): 7 s (42 k-points) and 9 s (75 k-points) on 4 vCPUs (AMD EPYC).", "HSE06 single point with band energies (8 atoms, 75 k-points, bands at 5 k-points): 25 s on 16 vCPUs (AMD EPYC).", "HSE06 single point (48 atoms, 6 k-points, cell with vacuum): 40 min on 32 vCPUs (AMD EPYC).", "HSE06 single point, 2 runs (48 atoms, cell with vacuum): 38 min (4 k-points) and 43 min (6 k-points) on 16 vCPUs (AMD EPYC).", "Together these used 56 vCPU-hours.", "These runs were for 5 cuts of its faces together."]}}